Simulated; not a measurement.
{"formula": "MoCoGa", "space_group": "F-43m", "property": "elastic stiffness", "method": {"name": "r²SCAN, from the stresses under strains of about 1% with the atoms relaxed, at 0 K", "program": "dft", "known_error": "In our tests of r²SCAN on semiconductors and insulators without moments, the bulk modulus was typically 6% from the measured one (167 crystals), and the shear modulus 4%, mostly too high (57). The strained cells have tetrahedra with Blöchl's correction."}, "notes": ["The constants are the independent ones, in Voigt's notation.", "The first three moduli are a polycrystal's, as Hill's means of Reuss's and Voigt's bounds, and they give the sound speeds and the Debye temperature. The hydrostatic bulk modulus is a single crystal's, in the limit of zero pressure. The minimum conductivity is Cahill's estimate of what vibrations alone would carry in the same solid fully disordered, at high temperature, and isn't the crystal's.", "An elastically stable crystal can still have unstable vibrations.", "The remaining notes are on the crystal's structure and ground state.", "r²SCAN puts the magnetic metals Cr, Fe and Co too low in energy beside many of their compounds, so one that has been made can seem unstable, most of all where that element is among its competing phases.", "In an intermetallic compound, boride, carbide or silicide of a transition metal, the gap in r²SCAN can be too wide as well as too narrow."], "structure": {"cell": {"a": 5.581}, "sites": [["Mo", "4a", 0, 0, 0], ["Co", "4c", 0.25, 0.25, 0.25], ["Ga", "4b", 0.5, 0.5, 0.5]], "relaxed_in": "r²SCAN", "starting_structure": "a calculated one from the Alexandria database"}, "values": {"bulk_modulus_GPa": 202, "shear_modulus_GPa": 98.0, "young_modulus_GPa": 253, "poisson_ratio": 0.29, "elastically_stable": true, "elastic_constants_GPa": {"C11": 333, "C12": 136, "C44": 97.6}, "density_g_per_cm3": 8.58, "hydrostatic_bulk_modulus_GPa": 202, "bulk_modulus_bounds_GPa": [202, 202], "shear_modulus_bounds_GPa": [97.9, 98.0], "universal_anisotropy_index": 0.0, "bulk_over_shear_modulus": 2.06, "young_moduli_along_x_y_z_GPa": [254, 254, 254], "linear_compressibilities_along_x_y_z_per_TPa": [1.65, 1.65, 1.65], "longitudinal_sound_speed_km_per_s": 6.22, "transverse_sound_speed_km_per_s": 3.38, "mean_sound_speed_km_per_s": 3.77, "debye_temperature_K": 460, "minimum_lattice_thermal_conductivity_W_per_m_K": 1.2}, "ground_state": {"method": "r²SCAN", "program": "dft", "energy_above_hull_meV_per_atom": 86, "magnetic_order": "none"}, "run_times": {"this_property": ["r²SCAN relaxation in a fixed cell for the elastic constants, 2 runs (3 atoms, 19×19×19 k-mesh): 16 s (4 steps) and 47 s (3 steps) on 16 vCPUs (Intel Xeon)."]}}